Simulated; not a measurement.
{"formula": "Rb3KAg2As2", "space_group": "Pm", "property": "orbital make-up of the electronic states", "method": {"name": "r²SCAN+rVV10, with Löwdin's projections of the states", "program": "our DFT code", "known_error": "In our tests on 61 crystals, our DFT code and VASP agreed within 0.05 eV on a centre and 1 point on a share nine times in ten, but another choice of orbitals often changes a share by 10 to 60% of itself, and typically moves a centre by 0.1 eV, or by 0.3 for an early metal's d and 0.7 for a metal's p."}, "notes": ["Our DFT code projects the states on free atoms' orbitals, made orthogonal by Löwdin's method, and our own script averages over energy, so counts and shares are approximate.", "A shell's centre is the mean energy of the middle 80% of its filled states, over all its element's atoms, and its marks are the means around their 10% and 90% points. Its count includes its share of the bonds, so a formally empty shell has one too.", "The shares of the highest filled and the lowest empty state are means over any states that are degenerate with them. Those within 0.3 eV can differ, since a flatter band nearby can outweigh that state.", "These states are calculated without spin–orbit coupling, which would split Rb 4p.", "The remaining notes are on the crystal's structure and ground state.", "The gap in r²SCAN+rVV10 is typically 20 to 30% too narrow, by our tests."], "caution": "Some of these results are doubtful; see the notes after them.", "structure": {"cell": {"a": 6.427, "b": 6.079, "c": 6.617, "beta": 104.26}, "sites": [["Rb", "1a", 0, 0, 0], ["Rb", "1a", 0.3469, 0, 0.6625], ["Rb", "1b", 0.0722, 0.5, 0.369], ["K", "1b", 0.7262, 0.5, 0.7033], ["Ag", "2c", 0.5369, 0.2498, 0.1874], ["As", "1a", 0.7866, 0, 0.4446], ["As", "1b", 0.2929, 0.5, 0.926]], "relaxed_in": "r²SCAN+rVV10", "starting_structure": "a calculated one from the Open Quantum Materials Database"}, "values": {"filled_shells": {"Rb 4p": {"electrons_per_atom": 6.0, "centre_eV": -11.91, "lower_mark_eV": -12.2, "upper_mark_eV": -11.6}, "K 3p": {"electrons_per_atom": 6.0, "centre_eV": -14.76, "lower_mark_eV": -14.8, "upper_mark_eV": -14.7}, "Ag 4d": {"electrons_per_atom": 9.8, "centre_eV": -3.94, "lower_mark_eV": -4.5, "upper_mark_eV": -3.3}, "As 4s": {"electrons_per_atom": 1.8, "centre_eV": -9.45, "lower_mark_eV": -9.9, "upper_mark_eV": -6.8}, "As 4p": {"electrons_per_atom": 4.6, "centre_eV": -0.96, "lower_mark_eV": -3.4, "upper_mark_eV": -0.1}}, "shares_within_0.3_eV_of_the_valence_band_top_percent": {"As 4p": 81, "Ag 4d": 7, "the rest": 12}, "shares_within_0.3_eV_of_the_conduction_band_bottom_percent": {"As 4p": 9, "As 4s": 4, "Ag 4d": 2, "the rest": 85}, "shares_of_the_highest_filled_state_percent": {"As 4p": 78, "Ag 4d": 9, "the rest": 13}, "shares_of_the_lowest_empty_state_percent": {"As 4s": 5, "As 4p": 3, "Ag 4d": 2, "the rest": 90}}, "ground_state": {"method": "r²SCAN+rVV10", "program": "our DFT code", "energy_above_hull_meV_per_atom": 3, "magnetic_order": "none"}, "notes_on_the_results": {"notes": ["Energies are from the valence-band top, and states are counted down to −12 eV, or −17 for Rb 4p, K 3p, As 4s and As 4p. A shell may have gaps between its marks, so its centre is a mean and needn't be a level. Weight in a distant band can pull a mark far out, and the centre too.", "The highest energy at which Rb 4p holds most of the states is −11.50 eV, and the next band begins 1.50 eV above that. The highest energy at which K 3p holds most of the states is −14.70 eV, and the next band begins 2.35 eV above that.", "The rest of the states lies in shells that aren't named, such as most elements' outer s, or in no orbital, as between the atoms. At the conduction-band bottom it is so large that the named shells are a poor description. Most metals' empty p shells aren't projected on, so their neighbours' counts and shares take in part of that weight."]}, "run_times": {"this_property": ["Our DFT code, r²SCAN+rVV10 single point with density of states (8 atoms, 4×4×4 k-mesh, 9×9×9 k-mesh for the density of states): 53 s on 16 vCPUs (AMD EPYC)."]}}